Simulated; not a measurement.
{"formula": "SrPd2Ge2", "space_group": "I4/mmm", "property": "electron–phonon coupling and superconductivity", "method": {"name": "Harmonic phonons and their coupling to the electrons by linear response in r²SCAN, without spin–orbit coupling, and then the isotropic Eliashberg equations, with an assumed μ* of 0.13, the conventional value (arXiv:cond-mat/9604124), which we take at the phonons' root mean square energy", "program": "dft", "known_error": "In our tests on 39 superconductors it gave 0.3 to 5.5 times the measured transition temperature, and typically 1.3 times, on 20 its λ was typically 1.5 times the value inferred from experiment, and a few metals that hardly superconduct, or don't, got transitions of up to 12 K."}, "notes": ["The mesh of phonons stands for a supercell 12 Å wide. The electrons' smearing of 0.4 eV, with which the phonons were calculated, can hide a weak charge-density wave. For the sums over the Fermi surface, the phonons and their coupling were interpolated onto a much denser mesh.", "Spin fluctuations are left out, and if they are strong here they would lower the transition, or remove it.", "Our own script gets the gap at 0 K, which is Δ and not 2Δ, from the isotropic transition by Mitrović's fit, the coherence length from that gap, and the penetration depth from λ and the plasma energy, as means over directions for a crystal without defects."], "caution": "Some of these results are doubtful; see the notes after them.", "values": {"electron_phonon_coupling_lambda": 0.76, "lambda_by_the_element_that_moves": {"Sr": 0.07, "Pd": 0.43, "Ge": 0.27}, "three_lowest_branches_share_of_lambda_percent": 55, "most_strongly_coupled_share_of_the_zone_that_gives_half_of_lambda_percent": 37, "superconducting_temperature_K": 3.2, "superconducting_temperature_at_other_mu_star_K": {"0.10": 4.2, "0.16": 2.4}, "superconducting_temperature_anisotropic_K": 3.4, "superconducting_temperature_by_mcmillans_formula_K": 3.6, "superconducting_temperature_by_allen_and_dynes_formula_K": 3.7, "superconducting_gap_meV": 0.51, "gap_spread_percent": 50, "london_penetration_depth_nm": 48, "coherence_length_nm": 150, "sommerfeld_coefficient_with_phonon_enhancement_mJ_per_K2_per_mol_of_formula_units": 11, "states_of_both_spins_at_fermi_level_per_eV_per_atom": 0.53, "plasma_energy_eV": 5.5, "root_mean_square_fermi_speed_1e6_m_per_s": 0.65, "coupling_weighted_logarithmic_mean_phonon_energy_meV": 9.1, "coupling_weighted_root_mean_square_phonon_energy_meV": 12, "lambda_times_mean_square_phonon_energy_meV2": 120, "phonon_energy_below_which_half_of_lambda_lies_meV": 8.2, "highest_phonon_energy_meV": 24}, "measured": ["The measured superconducting critical temperature is 3.04 K (quoted by Guo et al., arXiv:1512.06340, 2015).", "Measured: superconducting temperature 3.12 K (ThCr2Si2 type, polycrystal, onset, magnetic susceptibility).", "Measured: superconducting temperature 3.04 K (ThCr2Si2 type)."], "structure": {"cell": {"a": 4.41, "c": 10.233}, "sites": [["Sr", "2a", 0, 0, 0], ["Pd", "4d", 0, 0.5, 0.25], ["Ge", "4e", 0, 0, 0.3702]], "relaxed_in": "r²SCAN", "starting_structure": "a calculated one from the Materials Project"}, "ground_state": {"method": "r²SCAN", "program": "dft", "energy_above_hull_meV_per_atom": 0, "magnetic_order": "none"}, "notes_on_the_results": {"notes": ["The anisotropic transition temperature is from equations that let the gap vary over the Fermi surface, and follow the density of states away from the Fermi level. At a quarter of that temperature, the middle 90% of the states at the Fermi level have gaps of 0.39 to 0.64 meV, a spread of 50% of their mean.", "With an eighth of the points on the mesh for the Fermi surface, λ comes out within 1%, and the transition within 0.1 K. The full mesh's density of states is within 3% of the converged one. The phonons' own mesh wasn't refined. At q = (0.5, 0, 0.5) in the reciprocal axes of the cell that is given, where a distortion would double the primitive cell, the phonons are merely interpolated, so an instability there could be missed."]}, "run_times": {"this_property": ["r²SCAN single point, 2 runs (5 atoms): 3 s (5×5×5 k-mesh) and 11 s (864 k-points) on 4 vCPUs (AMD EPYC).", "r²SCAN relaxation, 2 runs (5 atoms, 5 steps): 7 s (400 k-points) and 15 s (864 k-points) on 4 vCPUs (AMD EPYC).", "r²SCAN DFPT electron–phonon coupling with its ground state, Boltzmann resistivity and Eliashberg equations (5 atoms, 432 k-points, 16-point q-mesh, 8,192-point fine k- and q-mesh): 14 min on 60 vCPUs (AMD EPYC).", "Together these used 14 vCPU-hours."]}}